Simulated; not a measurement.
{"formula": "PrNi", "space_group": "Cmcm", "property": "relaxed structure and ground state", "method": {"name": "r²SCAN+D3", "program": "our DFT code", "in_general": "The crystal is relaxed with density functional theory in our DFT code, a plane-wave PAW code, using r²SCAN+D3, with spin. That is r²SCAN, a meta-GGA functional, with the D3(BJ) correction for dispersion forces. DFT starts from a learned potential's guess (PET-MAD or PET-OMat) where that lies near the starting structure, and from the starting structure too where the guess goes far. A few collinear magnetic orders are tried wherever a moment survives, and the relaxation keeps the starting symmetry unless such an order lowers it. All this is at 0 K, for perfectly ordered crystals, without zero-point energy, spin–orbit coupling or a Hubbard U. D3 adds an attraction between pairs of atoms, whose strength goes by their elements and their numbers of neighbours. It is used with Becke–Johnson damping and without its three-body term. D4 has one, but its pair terms differ too, since they depend on charges and have other fitted numbers. In the binding between layers, chains or molecules, that difference outweighed the triples in about half of 38 crystals that we compared. For some elements the pairs' strength can change abruptly with the number of neighbours, which put steps of up to 75 meV per atom in the energies of their measured crystals as we scaled the cells. Such steps turned up with Cr, Mn, Fe, Co, Ni, Ge, Mo, Tc, Ru, Pd, In, Sn, W, Re, Tl and Pb, though seldom with some of them.", "caveats": ["Holding 4f in the core leaves false steps in formation energy. Beyond La's own error against measurement, our sesquioxides in plain r²SCAN are bound too weakly by 0.4 eV for each Pr, 0.25 for Nd and 0.1 for Sm, and too strongly by up to 0.1 for Tb to Er and 0.2 for Tm.", "The steps are smaller in alloys. The energy above competing phases mostly cancels these steps. A frozen 4f shell overstates the lanthanides' contraction. In our r²SCAN tests against measured cells, insulators' volumes were typically 2% too large with Pr or Nd and 1 to 2% too small with Dy to Tm, against 0.5% too large with Y, La or Lu.", "Our PAW files hold the 4f electrons of Pr in the core, as those of a trivalent ion, so its 4f moments and levels are left out unless a method treats that shell by name."]}, "notes": ["Pr is calculated as trivalent, with its 4f electrons held in the core, so their moment and levels are left out. Its PAW file is pslibrary's, regenerated by Quantum ESPRESSO 7.5's atomic code with an added f projector that was set by agreement with VASP.", "Holding 4f in the core leaves false steps in formation energy. Beyond La's own error against measurement, our sesquioxides in plain r²SCAN are bound too weakly by 0.4 eV for each Pr, 0.25 for Nd and 0.1 for Sm, and too strongly by up to 0.1 for Tb to Er and 0.2 for Tm. Gd's and Lu's, with 4f in the valence, are 0.15 and 0.2 too weak on that scale. The steps are smaller in alloys. The energy above competing phases mostly cancels these steps. A frozen 4f shell overstates the lanthanides' contraction. In our r²SCAN tests against measured cells, insulators' volumes were typically 2% too large with Pr or Nd and 1 to 2% too small with Dy to Tm, against 0.5% too large with Y, La or Lu.", "The dispersion term of r²SCAN+D3 can change abruptly with an atom's number of neighbours. As we scaled measured crystals' cells, this put steps of up to 15 meV per atom in the energies of some with Ni. We didn't check this crystal or its elements' references for such a step. One could make its cell and energy wrong."], "values": {"volume_Å3_per_atom": 21.77, "density_g_per_cm3": 7.61, "formation_energy_eV_per_atom": -0.221, "band_gap_eV": 0.0, "magnetic_order_without_4f_moments": "none"}, "structure": {"cell": {"a": 3.823, "b": 10.566, "c": 4.312}, "sites": [["Pr", "4c", 0, 0.1376, 0.25], ["Ni", "4c", 0, 0.4303, 0.25]], "relaxed_in": "r²SCAN+D3", "starting_structure": "a measured one from the Crystallography Open Database", "before_relaxation": {"space_group": "Cmcm", "cell": {"a": 3.831, "b": 10.543, "c": 4.369}, "sites": [["Pr", "4c", 0, 0.1382, 0.25], ["Ni", "4c", 0, 0.4276, 0.25]]}}, "measured": ["Measured at an unlisted temperature: a = 3.831 Å, b = 10.543 Å and c = 4.369 Å (Physical Review B 68, 134452, 2003; COD 1534001). The relaxed volume is 1.3% smaller. In the measured cell, the relaxed fractional coordinates put every atom within 0.03 Å of its measured place."], "notes_on_the_results": {"notes": ["Relaxed PrNi: space group Cmcm, 4 atoms in the primitive cell, 21.77 Å³ per atom, 7.61 g/cm³", "Neighbours: Pr has 7 Ni (2 at 2.91, 4 at 2.97 and 1 at 3.09 Å) and 8 Pr (2 at 3.62, 4 at 3.73 and 2 at 3.82 Å). Ni has 2 Ni at 2.61 Å (111° apart) and 7 Pr (2 at 2.91, 4 at 2.97 and 1 at 3.09 Å).", "Formation energy: −0.221 eV per atom, from double hcp Pr (space group P6_3/mmc) and ferromagnetic fcc Ni (space group Fm-3m).", "Magnetism: no moments. No lower state came from starting with parallel or opposed spins. Pr's 4f moment is left out, since its 4f electrons are held in the core.", "Band gap (r²SCAN+D3): none, so it is a metal. The density of states at the Fermi level, averaged over about 0.1 eV, is 0.75 per eV per atom."]}, "run_times": {"this_calculation": ["Our DFT code, r²SCAN+D3 single point, 11 runs: from 4 s (4 atoms, 420 k-points, light settings) to 15 s (8 atoms, 192 k-points, spin-polarised, light settings) on 4 vCPUs (AMD EPYC), summing to 95 s.", "Our DFT code, r²SCAN+D3 relaxation (4 atoms, 480 k-points, 6 steps): 11 s on 4 vCPUs (AMD EPYC).", "Our DFT code, r²SCAN+D3 relaxation (4 atoms, 2,700 k-points, 7 steps): 13 s on 16 vCPUs (AMD EPYC).", "Our DFT code, r²SCAN+D3 single point with band energies (4 atoms, 480 k-points, bands at 418 k-points): 11 s on 4 vCPUs (AMD EPYC).", "s-dftd3, D3 dispersion energies at several volumes (4 atoms): 1 s on 4 vCPUs (AMD EPYC).", "Together these used 11 vCPU-minutes."]}}